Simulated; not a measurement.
{"formula": "C28H30N4O2S2", "space_group": "P-1", "property": "relaxed structure and formation energy", "method": {"name": "r²SCAN+rVV10", "program": "dft", "known_error": "On molecular and organic crystals with hydrogen in our tests, none with a Hubbard U, it put 14 formation energies 0.1 eV per atom below their measured enthalpies, and made volumes 5% too small, on average. Its competing phases and elements may have used any of our builds. Put on one zero, their energies agreed within 0.13 meV per atom in nine of ten, but about one magnetic run in fifty ended in another state."}, "notes": ["The hull is built from a list of measured and predicted phases of these elements, in the same method. Most of those were relaxed by a learned potential and then loosely by DFT, which in a few left the potential's cell as it was.", "The formation energy leaves out zero-point energy, which matters with so much hydrogen, and in our tests those of compounds rich in N–H bonds lay 0.06 to 0.19 eV per atom below their measured enthalpies.", "The cohesive energy is relative to free atoms, and not to free molecules.", "An organic compound can lie far above the hull and still keep, since its bonds change only over high barriers.", "The groups are judged by their atoms' distances, and leave out bonds to metals.", "A label such as C1 counts that element's sites, in the structure's order.", "The formation energy is relative to graphite, H₂ molecules, O₂ molecules, N₂ molecules and orthorhombic S₈.", "Our list of phases has no other structure of this formula, so none was compared."], "caution": "Some of these results are doubtful; see the notes after them.", "values": {"formation_energy_eV_per_atom": -0.113, "energy_above_hull_meV_per_atom": 159, "cohesive_energy_eV_per_atom": 4.92, "band_gap_eV": 1.06, "gap_is_direct": false, "least_direct_gap_eV": 1.26, "density_g_per_cm3": 1.43, "volume_Å3_per_atom": 9.15, "magnetic_order": "none", "covalent_groups_of_non_metals_per_formula_unit": {"C18H12N2S2": 1, "C5H9NO": 2}, "dimensions_of_bonding": 0, "is_polar": false, "nearest_neighbours_Å": {"H–N": 1.03, "C–H": 1.08, "C–O": 1.24, "C–N": 1.34, "C–C": 1.39, "C–S": 1.66}, "neighbours": {"C1": "1 N at 1.37 Å and 2 C at 1.40 and 1.45 Å", "C2 and C4": "3 C at 1.40 to 1.45 Å", "C3, C5, C6, C8 and C9": "1 H at 1.08 Å and 2 C at 1.39 to 1.41 Å (C–C–C 120°)", "C7": "1 N at 1.39 Å, 1 C at 1.43 Å (N–C–C 104°) and 1 S at 1.66 Å", "C10": "3 H (2 at 1.09 and 1 at 1.10 Å) and 1 N at 1.44 Å", "C11": "1 O at 1.24 Å, 1 N at 1.34 Å (O–C–N 124°) and 1 C at 1.51 Å", "C12 and C14": "2 H at 1.09 to 1.10 Å (108° apart) and 2 C at 1.51 to 1.54 Å (C–C–C 104°)", "C13": "2 H at 1.10 Å (108° apart), 1 N at 1.45 Å and 1 C at 1.54 Å (N–C–C 104°)", "H1, H2, H3, H5, H6, H7, H8, H9, H10, H11, H12, H13, H14 and H15": "1 C at 1.08 to 1.10 Å", "H4": "1 N at 1.03 Å, facing 1 O at 1.72 Å (N–H···O 174°)", "O": "1 C at 1.24 Å", "N1": "1 H at 1.03 Å and 2 C at 1.37 and 1.39 Å (C–N–C 113°)", "N2": "3 C (1 at 1.34, 1 at 1.44 and 1 at 1.45 Å)", "S": "1 C at 1.66 Å"}, "lowest_mixture_of_other_formulas": [{"formula": "C", "share_of_atoms": 0.386}, {"formula": "(NH4)2S", "space_group": "Fm-3m", "share_of_atoms": 0.333, "formation_energy_eV_per_atom": -0.377, "structure_is_from": "OQMD"}, {"formula": "CH4", "space_group": "I-43m", "share_of_atoms": 0.189, "formation_energy_eV_per_atom": -0.258, "structure_is_from": "the Materials Project"}, {"formula": "H2O", "space_group": "R-3", "share_of_atoms": 0.091, "formation_energy_eV_per_atom": -1.067, "structure_is_from": "the Materials Project"}], "energy_above_that_mixture_meV_per_atom": 159}, "structure": {"cell": {"a": 7.235, "b": 9.109, "c": 9.824, "alpha": 96.84, "beta": 109.46, "gamma": 92.32}, "sites": [["C", "2i", 0.0117, 0.363, 0.1134], ["C", "2i", 0.0498, 0.502, 0.0768], ["C", "2i", 0.0636, 0.1503, 0.2539], ["C", "2i", 0.0699, 0.3042, 0.2508], ["C", "2i", 0.1184, 0.0954, 0.3861], ["C", "2i", 0.1314, 0.401, 0.3829], ["C", "2i", 0.1526, 0.6457, 0.1335], ["C", "2i", 0.1787, 0.1923, 0.5165], ["C", "2i", 0.1844, 0.3449, 0.5144], ["C", "2i", 0.3256, 0.2679, 0.9184], ["C", "2i", 0.398, 0.1, 0.1031], ["C", "2i", 0.409, 0.734, 0.6831], ["C", "2i", 0.4555, 0.6559, 0.8196], ["C", "2i", 0.4623, 0.8988, 0.7436], ["H", "2i", 0.0184, 0.0735, 0.1535], ["H", "2i", 0.1179, 0.9765, 0.3872], ["H", "2i", 0.1393, 0.5198, 0.3814], ["H", "2i", 0.1745, 0.8258, 0.0215], ["H", "2i", 0.2025, 0.1859, 0.859], ["H", "2i", 0.2239, 0.1487, 0.6194], ["H", "2i", 0.2317, 0.4204, 0.6158], ["H", "2i", 0.2557, 0.7104, 0.6129], ["H", "2i", 0.2727, 0.3783, 0.9183], ["H", "2i", 0.3242, 0.6308, 0.8478], ["H", "2i", 0.3351, 0.9535, 0.755], ["H", "2i", 0.4359, 0.2623, 0.8641], ["H", "2i", 0.4731, 0.0369, 0.3186], ["H", "2i", 0.4755, 0.4475, 0.1916], ["H", "2i", 0.4996, 0.3039, 0.3805], ["O", "2i", 0.2937, 0.993, 0.0195], ["N", "2i", 0.1065, 0.7216, 0.0134], ["N", "2i", 0.4081, 0.2368, 0.0661], ["S", "2i", 0.3022, 0.7232, 0.2975]], "relaxed_in": "r²SCAN+rVV10", "before_relaxation": {"source": "a measured one from the Crystallography Open Database", "space_group": "P-1", "cell": {"a": 7.527, "b": 9.157, "c": 9.988, "alpha": 96.39, "beta": 110.4, "gamma": 93.24}, "sites": [["C", "2i", 0.007, 0.3654, 0.1098], ["C", "2i", 0.05, 0.5, 0.0765], ["C", "2i", 0.059, 0.1504, 0.2461], ["C", "2i", 0.062, 0.3018, 0.2457], ["C", "2i", 0.114, 0.0922, 0.3758], ["C", "2i", 0.125, 0.3984, 0.378], ["C", "2i", 0.154, 0.6406, 0.1322], ["C", "2i", 0.1731, 0.1889, 0.5057], ["C", "2i", 0.18, 0.3385, 0.506], ["C", "2i", 0.323, 0.2664, 0.9221], ["C", "2i", 0.396, 0.101, 0.1027], ["C", "2i", 0.415, 0.7366, 0.6844], ["C", "2i", 0.453, 0.6582, 0.8188], ["C", "2i", 0.466, 0.899, 0.7422], ["H", "2i", 0.01, 0.08, 0.14], ["H", "2i", 0.11, 0.97, 0.38], ["H", "2i", 0.13, 0.52, 0.38], ["H", "2i", 0.17, 0.8, 0], ["H", "2i", 0.21, 0.19, 0.86], ["H", "2i", 0.22, 0.14, 0.61], ["H", "2i", 0.23, 0.41, 0.61], ["H", "2i", 0.26, 0.72, 0.62], ["H", "2i", 0.29, 0.39, 0.92], ["H", "2i", 0.32, 0.64, 0.84], ["H", "2i", 0.34, 0.96, 0.74], ["H", "2i", 0.42, 0.25, 0.89], ["H", "2i", 0.47, 0.04, 0.32], ["H", "2i", 0.49, 0.45, 0.19], ["H", "2i", 0.5, 0.3, 0.38], ["O", "2i", 0.2962, 0.9922, 0.0225], ["N", "2i", 0.1159, 0.7191, 0.0146], ["N", "2i", 0.4078, 0.2338, 0.0688], ["S", "2i", 0.3073, 0.7148, 0.2941]]}}, "measured": ["Measured at an unlisted temperature: a = 7.527 Å, b = 9.157 Å, c = 9.988 Å, α = 96.39°, β = 110.40° and γ = 93.24° (Mizuguchi and Rihs, Acta Crystallographica C, 1992; COD 2000768). The relaxed volume is 5.3% smaller. In the measured cell, the relaxed fractional coordinates put every atom but H within 0.11 Å of its measured place, and every H within 0.35 Å. A measured place of H is often rough, above all where it was found with X-rays, which hardly see H and put it too near the atom that it is bonded to. One C atom's nearest N in the measured crystal lies at 1.30 Å, and in the relaxed one those two lie 1.34 Å apart. Either the calculation or the measurement may be at fault, since published coordinates are often much less sure than the cell."], "notes_on_the_results": {"notes": ["DFT reaches this structure both by itself and after a learned potential has taken the relaxation's first steps. No distortion of lower symmetry was looked for, except any that an order of spins or orbitals brings, so the crystal may be unstable against one.", "Its volume ends 5% smaller than in the measured structure from which it began. The calculation leaves out thermal and zero-point expansion.", "The strongest bonds, judged by their lengths, form separate C₁₈H₁₂N₂S₂ and C₅H₉ON groups, and the shortest contact between those is H–O at 1.72 Å. Between atoms other than H it is O–N at 2.75 Å.", "No moments survive from a start with parallel spins.", "The band gap is indirect, from the zone-boundary point k = (0, 0.5, 0) to the zone-boundary point k = (0, 0, 0.5). The least direct gap lies at a point near k = (0.35, 0.03, −0.59). Here k is in the reciprocal axes of the conventional cell.", "In our tests on crystals of molecules, so narrow a gap in r²SCAN+rVV10 was typically 25 to 40% narrower than HSE06's, which may itself be too narrow."]}, "run_times": {"relaxation_and_ground_state": ["The learned potential PET-MAD, first guess at the structure, which DFT may not use (66 atoms): 48 s on 4 vCPUs (AMD EPYC).", "r²SCAN+rVV10 single point, 2 runs (66 atoms, 18 k-points, spin-polarised): 10 to 12 s each on 16 vCPUs (AMD EPYC).", "r²SCAN+rVV10 relaxation, 4 runs (66 atoms): from 14 s (12 k-points, 8 steps) to 24 s (18 k-points, 14 steps) on 16 vCPUs (AMD EPYC), summing to 79 s.", "r²SCAN+rVV10 single point with band energies, 2 runs (66 atoms, 24 k-points): 16 s (bands at 37 k-points) and 24 s (bands at 78 k-points) on 16 vCPUs (AMD EPYC).", "Together these used 41 vCPU-minutes."]}}